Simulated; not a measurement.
{"formula": "Mg3Se2S", "space_group": "Immm", "property": "large polarons", "method": {"name": "r²SCAN, by Fröhlich's model and Feynman's solution of it, from the band masses, the Born charges and the vibrations at Γ", "program": "dft", "known_error": "In our tests on six simple semiconductors and halides, the electrons' coupling lay within 20% of the value that follows from measurements in five (listed by Devreese, arXiv:cond-mat/0004497) and was half of it in CuCl (whose measured phonon we took from memory), and holes, edges of d or f bands and compounds of Pb, Bi or Po weren't tested."}, "notes": ["Spin–orbit coupling is left out. Where an edge is made of the levels of Se, other than s levels, it can change that carrier's mass severalfold, and the other values change with the mass.", "Masses are in electron masses, at the polar phonons' energy from each band edge, and α is the Fröhlich coupling. The model leaves out short-range forces, which can trap a carrier whatever its α.", "Here k is in the reciprocal vectors of the cell that is given.", "The remaining notes are on the crystal's structure and ground state.", "The gap in r²SCAN is typically 20 to 30% too narrow, by our tests."], "caution": "Some of these results are doubtful; see the notes after them.", "structure": {"cell": {"a": 3.803, "b": 5.39, "c": 11.43}, "sites": [["Mg", "2a", 0, 0, 0], ["Mg", "4i", 0, 0, 0.3417], ["Se", "4j", 0.5, 0, 0.1672], ["S", "2d", 0.5, 0, 0.5]], "relaxed_in": "r²SCAN", "starting_structure": "a calculated one from the Alexandria database"}, "values": {"electron_frohlich_coupling": null, "electron_polaron_binding_meV": null, "electron_polaron_mass_m_e": null, "hole_frohlich_coupling": null, "hole_polaron_binding_meV": null, "hole_polaron_mass_m_e": null, "mean_longitudinal_polar_phonon_meV": 41}, "ground_state": {"method": "r²SCAN", "program": "dft", "energy_above_hull_meV_per_atom": 18, "magnetic_order": "none"}, "notes_on_the_results": {"notes": ["ε∞ is 5.47 and ε₀ is 17.2, and 1/ε∞ − 1/ε₀, as a mean over directions, is 0.125. The longitudinal polar modes that screen most lie at about 43 meV.", "Electrons, at the zone-boundary point k = (0.5, 0, 0.5): the conductivity mass is 0.32, and α uses ⟨√m⟩² = 0.33. Summed over the polar modes, α is 1.29, and with a mean phonon of 41 meV the length √(ħ/2mω) is 16.8 Å. The polaron is bound by 54.5 meV, and its mass is 0.41. None of these numbers for the electrons counts as a value, since in r²SCAN another valley at the zone-boundary point k = (0, 0, 1), or a flat stretch of the band, lies within 0.05 eV of their edge, and the model leaves that out.", "Holes, at a point near k = (0, 0, 0.5): the conductivity mass is 0.68, and α uses ⟨√m⟩² = 1.3. Summed over the polar modes, α is 2.55, and with a mean phonon of 42 meV the length √(ħ/2mω) is 8.5 Å. The polaron is bound by 110 meV, and its mass is 2.1. With the band's anisotropy, the coupling is taken to add to the polaron's mass as α = 4.49 would in a round band. By direction and band, the masses run from about 0.27 to 36 or more, so one mass stands for them only roughly. None of these numbers for the holes counts as a value, since in some directions their band turns back short of the energy at which its mass is fitted, which can make the conductivity mass several times too light, and since in r²SCAN another valley at Γ, or a flat stretch of the band, lies within 0.05 eV of their edge, and the model leaves that out."]}, "run_times": {"this_property": ["r²SCAN DFPT Γ-point phonons, permittivity and Born charges with their ground state (6 atoms, 128 k-points, further k-points of its own for the field's response): 26 s on 16 vCPUs (AMD EPYC).", "r²SCAN single point with band energies, 6 runs (6 atoms, 72 k-points): from 7 s (bands at 4 k-points) to 14 s (bands at 105 k-points) on 4 vCPUs (AMD EPYC), summing to 58 s.", "Together these used 11 vCPU-minutes."]}}